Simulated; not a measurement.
{"formula": "ThS2", "space_group": "Pnma", "property": "the formation energy and the cohesive energy", "method": {"name": "the RPA on formation and cohesion, starting from the crystal as relaxed in r²SCAN", "program": "VASP 6.6.1", "as_run": ["VASP calculated the energy by the RPA, with exact exchange, on r²SCAN's orbitals, for the structure that r²SCAN relaxed, and moved no atom."], "by_quantity": ["formation energy: RPA"], "in_general": "Exact exchange plus correlation in the random-phase approximation (RPA), on r²SCAN's orbitals, for the relaxed crystal, its elements and most free atoms, without vibrations. It takes metals and magnets. In our tests it missed 41 measured formation enthalpies by 0.05 eV per atom on average, and r²SCAN by 0.07. Twelve light insulators' cohesive energies were 0.1 to 0.4 eV per atom below the measurements in Goldzak et al. (2022). VASP gives the exchange and correlation energies. In a second check, our DFT code repeats them for the crystal and most elements, but no free atom. Our own scripts combine and extrapolate runs with several cutoffs, k-meshes, boxes and frozen cores.", "caveats": ["The error is judged from the changes with the k-mesh and from tests against a second program. It leaves out the RPA's own error.", "The RPA's orbitals, r²SCAN's and not PBEsol's, were chosen here partly because they matched measured energies and volumes slightly better, in tests that may have included this crystal."]}, "notes": ["VASP calculated the energy by the RPA, with exact exchange, on r²SCAN's orbitals, for the structure that r²SCAN relaxed, and moved no atom.", "The error is judged from the changes with the k-mesh and from tests against a second program. It leaves out the RPA's own error. The calculations went as far as 20 k-points for ThS₂, with reduced cutoffs on the finest mesh."], "caution": "Some of these results are doubtful; see the notes after them.", "structure": {"cell": {"a": 7.287, "b": 4.31, "c": 8.648}, "sites": [["Th", "4c", 0.2499, 0.25, 0.1163], ["S", "4c", 0.3605, 0.25, 0.4287], ["S", "4c", 0.4729, 0.25, 0.8354]], "relaxed_in": "r²SCAN", "starting_structure": "a measured one from the Crystallography Open Database"}, "values": {"formation_energy_by_the_RPA_in_eV_per_atom": -2.16, "cohesive_energy_by_the_RPA_in_eV_per_atom": null}, "notes_on_the_results": {"notes": ["Formation energy by the RPA: −2.16 ± 0.21 eV per atom, from fcc Th (space group Fm-3m) and orthorhombic S₈ (space group Fddd), whose energies were found beforehand. VASP has no atomic dataset made for an actinide's empty states, spin–orbit coupling is left out, and the error has a rough allowance for both. In our tests VASP's RPA missed the measured formation enthalpies of seven relaxed compounds of Th, U, Np and Pu by 0.20 eV per atom on average, mostly by binding them too weakly, and r²SCAN by 0.07. That form of S is over our size limit for this set-up of the RPA, so its energy is taken as that of rhombohedral S₆ (space group R-3), less the 40 meV per atom by which r²SCAN+rVV10 puts that above it. Solid Th and S are as r²SCAN+rVV10 relaxed them.", "r²SCAN itself gives a formation energy of −2.302 eV per atom.", "There is no cohesive energy by the RPA, since this set-up has no energy for a free atom of Th. r²SCAN itself gives a cohesive energy of 6.25 eV per atom."], "on_the_method": {"caveats": ["VASP has no atomic dataset made for an actinide's empty states, spin–orbit coupling is left out, and the error has a rough allowance for both. In our tests VASP's RPA missed the measured formation enthalpies of seven relaxed compounds of Th, U, Np and Pu by 0.20 eV per atom on average, mostly by binding them too weakly, and r²SCAN by 0.07. That form of S is over our size limit for this set-up of the RPA, so its energy is taken as that of rhombohedral S₆ (space group R-3), less the 40 meV per atom by which r²SCAN+rVV10 puts that above it."], "uncertainty_of_the_calculation": {"formation energy": "0.21 eV per atom"}}}, "run_times": {"this_calculation": ["Choice of k-meshes: 2 s on 4 vCPUs (AMD EPYC).", "VASP, r²SCAN ground state, 4 runs (12 atoms): from 31 s (4 k-points) to 3.9 min (432 k-points) on 16 vCPUs (AMD EPYC), summing to 6.1 min.", "VASP, RPA@r²SCAN total energy with its ground state (12 atoms, 4 k-points, 460 eV cutoff, all bands, 307 eV response cutoff): 79 min on 32 vCPUs (AMD EPYC).", "VASP, RPA@r²SCAN total energy at reduced cutoffs with its ground state (12 atoms, 4 k-points, 380 eV cutoff, bands to 220 eV, 150 eV response cutoff): 7.4 min on 16 vCPUs (AMD EPYC).", "VASP, RPA@r²SCAN total energy at reduced cutoffs with its ground state, 2 runs (12 atoms, 380 eV cutoff, bands to 220 eV, 150 eV response cutoff): 28 min (12 k-points) and 60 min (20 k-points) on 32 vCPUs (AMD EPYC).", "Together these used 93 vCPU-hours."]}}